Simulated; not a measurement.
{"formula": "Cs2Pb(NO3)2Cl2", "space_group": "I4_1/amd", "property": "band gap under pressure", "method": {"name": "r²SCAN, from cells of slightly less and more volume with the shape and atoms relaxed, at 0 K", "program": "dft", "known_error": "In our tests of r²SCAN on nine mostly stiff crystals without moments, the gap's dE/d ln V was on average 1.0 eV from the measured one and its dE/dP 7 meV per GPa, though a soft crystal's error per GPa can be many times that."}, "notes": ["The slopes leave out spin–orbit coupling, which can change them.", "The remaining notes are on the crystal's structure and ground state.", "The gap in r²SCAN is typically 20 to 30% too narrow, by our tests.", "With spin–orbit coupling a gap in r²SCAN is usually too narrow, so it needn't be nearer the real one than the gap without."], "values": {"gap_slope_with_pressure_meV_per_GPa": -206, "gap_slope_with_log_volume_eV": 4.74, "least_direct_gap_slope_with_log_volume_eV": 4.1, "hydrostatic_bulk_modulus_GPa": 23.0}, "structure": {"origin_choice": 2, "cell": {"a": 5.714, "c": 32.814}, "sites": [["Cs", "8e", 0, 0.25, 0.3019], ["Pb", "4a", 0, 0.75, 0.125], ["N", "8e", 0, 0.25, 0.7778], ["Cl", "8e", 0, 0.25, 0.1153], ["O", "8e", 0, 0.25, 0.0099], ["O", "16h", 0, 0.0598, 0.7974]], "relaxed_in": "r²SCAN", "starting_structure": "a measured one from the Crystallography Open Database"}, "ground_state": {"method": "r²SCAN", "program": "dft", "energy_above_hull_meV_per_atom": 0, "band_gap_eV": 3.12, "band_gap_with_spin_orbit_eV": 2.54, "magnetic_order": "none"}, "notes_on_the_results": {"notes": ["With 2% less and more volume (steps of 0.02 in ln V), and the shape and atoms relaxed, the pressure changes by +0.49 and −0.43 GPa, which is a bulk modulus of 23.0 GPa. Each 1% of volume changes a by 0.25% and c by 0.49%.", "The r²SCAN gap changes by −97 meV when squeezed and by +93 meV when stretched, so dE/d ln V is 4.74 eV and dE/dP is −205.9 meV per GPa.", "The least direct gap changes by −85 meV when squeezed and by +79 meV when stretched, so its dE/d ln V is 4.10 eV and its dE/dP is −178.2 meV per GPa."]}, "run_times": {"this_property": ["r²SCAN relaxation in a fixed cell, 5 runs (26 atoms, 100 k-points): from 11 s (1 step) to 28 s (5 steps) on 16 vCPUs (AMD EPYC), summing to 93 s.", "r²SCAN single point with band energies, 3 runs (26 atoms, 25 k-points, bands at 31 k-points): 10 to 13 s each on 16 vCPUs (AMD EPYC), summing to 34 s.", "Together these used 34 vCPU-minutes."]}}